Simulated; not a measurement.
{"material": "amorphous SiO₂/largely crystalline HfO₂ with an oxide layer of 75% Tl and 25% La", "family": "dipole layers between amorphous silica and largely crystalline hafnia", "design": {"dopant": "Tl", "codopant": "La", "share": 25}, "added_cations_1e14_per_cm2": {"La": 1.81, "Tl": 5.44}, "method": "Learned potentials made this structure. NEP89 quenched the two films, and PET-MAD relaxed them, and then, with every mass set to 25 u, melted the middle of the stack at 5000 K, held it at 3200 K for 4.5 ps, cooled it to 1400 K in 9 ps and then to 100 K, and relaxed it. r²SCAN at 500 eV (PAW, Γ point, dipole correction) then relaxed it for up to 12 steps, towards 0.12 eV/Å. Atoms tagged 0 stayed where the potentials put them, and those tagged 2 moved as one body. The undoped stacks' and crystalline oxides' values were calculated beforehand in the DFT code, with the same PAW files. A threshold shift is the vacuum step of a blank, which is the same stack with a layer of HfO₂, less this stack's.", "check_against_measurements": "This method missed its check: for six elements, differences between mean shifts were 0.32 V off, where 0.25 was allowed and predicting no change gives 0.44. That supports a large change's direction, and not its size. The other quantities are unchecked. No measured shift was compared for Tl.", "limits": "There is no silicon channel, gate metal or fixed charge, and the layer was put at the interface by hand. The potentials have no explicit long-range electrostatics. PET-MAD's energies favour large dipoles more than r²SCAN's do, so it probably exaggerates differences between layers. The slab's free faces can set its gap. The melt's height is fixed by an assumed volume for each oxide, which the added thickness mostly repeats.", "note": "This is one small glass. Its step scatters from glass to glass by 0.6 to 1.2 V, depending on the layer, so only the mean of many is a prediction. A state's shares are as the DFT code divides it among the atoms, and another division would give other shares.", "zero_of_the_shifts": "The blank only adds HfO₂ to HfO₂, which should shift nothing, yet its vacuum step lies 0.26 ± 0.05 V from that of the stack with no layer, for an unknown cause. So the zero of these shifts is unsure by about that much, and those from the blank were mostly more negative than the measured ones.", "threshold_shift_of_all_cells_V": {"mean": -1.09, "standard_error": 0.087, "cells": 125, "mean_from_the_stack_with_no_layer": -0.82}, "r2SCAN": {"vacuum_step_hafnia_less_silica_eV": -0.464, "slab_gap_eV": 3.697, "highest_filled_state_shares": {"O": 0.53, "Si": 0.03, "Hf": 0.0, "Tl": 0.43, "La": 0.0}, "lowest_empty_state_shares": {"O": 0.36, "Si": 0.01, "Hf": 0.05, "Tl": 0.48, "La": 0.11}, "threshold_shift_V": -1.327, "largest_force_left_eV_per_angstrom": 0.085, "dopants": {"La": {"effective_coordination_number": 4.22, "oxygen_bond_angstrom": 2.36, "share_of_its_oxygens_on_Si": 0.25, "share_of_its_oxygens_on_Hf": 0.75}, "Tl": {"effective_coordination_number": 3.33, "oxygen_bond_angstrom": 2.568, "share_of_its_oxygens_on_Si": 0.65, "share_of_its_oxygens_on_Hf": 0.45}}, "Si_O_Si_bridges": 44, "oxygens_on_one_Si": 8, "O_O_bonds": 0}, "structure_from_the_learned_potentials": {"cell_angstrom": [10.5, 10.5, 29.0], "elements": "O O Si O Si O Si O O O O Si O Si O O Si O O O O O O Si O O O O Si O O O Si Si Si O O Si O O Si O Si O O Si Si O O Si O Si Si O Si Si O O O O O O O O O O O Si O O Si Si Hf O O Hf O Hf Hf O O O O O O Hf O Hf O O O O O Hf Hf O Hf Hf O O Hf Hf O O Hf Hf Hf O O Hf O Hf O O O O O O Hf Hf O O O Hf O Hf O O O O O O O O O O O O Hf O O O Hf Hf Tl Tl Tl La O O La O Tl O O O Tl Tl", "tags": "11100011000100101010111111001111011110100100110001010000101110011011010122222211221222221121222212211121121121211122221212121121112111112112112111111111111111", "positions_angstrom": [[0.281, 2.431, 11.296], [1.835, 7.601, 12.47], [0.991, 7.876, 11.097], [10.055, 2.446, 8.913], [4.059, 4.326, 5.963], [10.076, 6.903, 7.755], [2.599, 8.69, 13.456], [8.532, 1.972, 12.516], [9.13, 8.247, 5.876], [6.52, 6.773, 7.718], [8.006, 0.011, 5.808], [2.797, 10.238, 11.026], [5.602, 4.932, 5.897], [1.937, 6.441, 5.655], [1.453, 7.292, 9.652], [5.473, 0.71, 6.546], [9.657, 5.532, 10.877], [7.048, 4.171, 7.95], [7.261, 6.646, 11.997], [9.766, 10.467, 7.661], [9.166, 0.514, 10.245], [5.87, 8.07, 10.179], [3.926, 10.318, 9.803], [3.447, 1.413, 9.414], [3.395, 5.266, 10.0], [1.375, 9.447, 10.799], [3.003, 5.303, 5.117], [2.064, 6.485, 7.28], [9.705, 1.257, 11.601], [9.385, 4.683, 12.227], [10.103, 7.061, 11.315], [2.667, 5.832, 18.409], [3.913, 1.186, 6.39], [7.246, 8.07, 11.18], [7.324, 4.239, 9.572], [4.394, 2.758, 9.46], [1.605, 9.638, 14.354], [9.46, 9.825, 6.171], [7.692, 2.859, 10.22], [7.665, 1.368, 8.003], [1.809, 9.397, 5.913], [8.5, 5.372, 9.778], [6.841, 5.403, 6.895], [6.835, 9.361, 7.922], [7.382, 9.254, 12.225], [0.565, 3.2, 9.892], [6.793, 7.977, 8.777], [0.389, 10.054, 5.387], [3.007, 0.001, 5.68], [6.183, 5.386, 11.959], [3.948, 2.685, 5.671], [3.392, 4.047, 9.019], [1.074, 7.456, 8.116], [0.328, 6.162, 5.35], [9.141, 1.09, 8.677], [9.542, 6.713, 6.228], [6.068, 4.923, 10.394], [3.537, 4.511, 7.444], [6.923, 4.118, 12.788], [8.135, 8.029, 9.756], [0.418, 4.783, 10.17], [3.166, 1.264, 7.835], [1.465, 8.93, 7.476], [0.404, 3.908, 16.851], [3.393, 9.708, 12.436], [2.218, 7.992, 5.151], [10.378, 0.233, 12.665], [8.456, 3.572, 12.94], [8.254, 5.712, 6.115], [2.008, 3.141, 9.15], [6.946, 0.243, 7.052], [0.156, 10.45, 14.246], [9.748, 8.826, 23.445], [2.744, 2.329, 21.877], [7.993, 4.733, 23.872], [7.996, 0.919, 22.357], [9.742, 2.331, 21.874], [4.495, 0.919, 22.36], [4.67, 5.142, 18.483], [6.453, 4.183, 19.247], [2.744, 7.576, 21.86], [0.996, 9.971, 23.877], [8.053, 1.447, 20.054], [7.999, 9.975, 23.878], [9.746, 5.049, 22.058], [6.246, 8.828, 23.449], [6.244, 10.303, 22.068], [0.998, 6.164, 22.34], [4.192, 3.217, 18.834], [9.708, 6.513, 18.111], [4.492, 9.974, 23.883], [6.248, 0.994, 18.223], [9.751, 7.577, 21.858], [2.746, 3.582, 23.458], [6.245, 3.585, 23.453], [7.994, 2.289, 23.829], [2.736, 1.938, 19.61], [9.744, 3.583, 23.456], [9.747, 10.303, 22.062], [3.514, 7.895, 14.468], [4.407, 7.57, 16.187], [7.975, 5.319, 18.497], [4.497, 2.287, 23.834], [8.044, 0.941, 16.222], [6.192, 7.886, 19.816], [0.996, 0.918, 22.356], [0.75, 5.089, 18.535], [1.14, 8.773, 19.389], [0.996, 7.528, 23.816], [8.157, 0.24, 18.202], [0.996, 4.727, 23.874], [9.727, 7.921, 19.59], [3.06, 8.317, 17.424], [7.737, 9.125, 19.567], [6.246, 5.05, 22.052], [7.999, 7.534, 23.811], [6.241, 2.33, 21.873], [2.748, 5.047, 22.06], [2.788, 7.634, 19.578], [7.996, 6.168, 22.338], [8.877, 3.528, 14.478], [4.497, 4.731, 23.874], [9.559, 9.276, 17.968], [2.746, 8.825, 23.448], [0.98, 1.024, 20.263], [10.017, 2.393, 19.831], [0.992, 2.284, 23.83], [4.524, 6.257, 20.193], [8.034, 6.558, 20.217], [6.285, 6.632, 18.196], [6.248, 7.58, 21.859], [1.344, 3.447, 19.534], [9.769, 1.528, 18.034], [5.997, 8.691, 15.915], [0.293, 1.25, 15.225], [0.865, 6.396, 20.199], [4.499, 7.534, 23.811], [4.456, 8.769, 19.658], [6.029, 2.263, 19.706], [2.746, 10.302, 22.064], [9.436, 4.225, 19.367], [4.471, 1.133, 20.314], [4.496, 6.166, 22.339], [9.328, 2.667, 16.22], [6.183, 1.487, 11.325], [3.966, 7.312, 8.838], [7.097, 5.666, 15.132], [1.145, 9.891, 17.279], [2.575, 1.071, 17.848], [4.88, 5.748, 12.751], [7.404, 9.836, 14.508], [2.521, 1.334, 10.808], [2.818, 4.823, 12.372], [9.57, 9.419, 14.818], [4.608, 5.61, 16.504], [8.041, 4.046, 16.953], [4.688, 0.711, 16.488], [2.336, 3.115, 15.664]]}, "structure_after_r2SCAN": {"cell_angstrom": [10.5, 10.5, 29.0], "elements": "O O Si O Si O Si O O O O Si O Si O O Si O O O O O O Si O O O O Si O O O Si Si Si O O Si O O Si O Si O O Si Si O O Si O Si Si O Si Si O O O O O O O O O O O Si O O Si Si Hf O O Hf O Hf Hf O O O O O O Hf O Hf O O O O O Hf Hf O Hf Hf O O Hf Hf O O Hf Hf Hf O O Hf O Hf O O O O O O Hf Hf O O O Hf O Hf O O O O O O O O O O O O Hf O O O Hf Hf Tl Tl Tl La O O La O Tl O O O Tl Tl", "tags": "11100011000100101010111111001111011110100100110001010000101110011011010122222211221222221121222212211121121121211122221212121121112111112112112111111111111111", "positions_angstrom": [[0.309, 2.31, 11.294], [1.87, 7.566, 12.469], [1.012, 7.858, 11.111], [10.055, 2.446, 8.913], [4.059, 4.326, 5.963], [10.076, 6.903, 7.755], [2.637, 8.669, 13.444], [8.52, 1.971, 12.46], [9.13, 8.247, 5.876], [6.52, 6.773, 7.718], [8.006, 0.011, 5.808], [2.845, 10.206, 11.023], [5.602, 4.932, 5.897], [1.937, 6.441, 5.655], [1.449, 7.287, 9.652], [5.473, 0.71, 6.546], [9.679, 5.496, 10.9], [7.048, 4.171, 7.95], [7.239, 6.655, 11.998], [9.766, 10.467, 7.661], [9.131, 0.484, 10.218], [5.86, 8.079, 10.162], [3.921, 10.284, 9.759], [3.46, 1.398, 9.414], [3.364, 5.215, 10.02], [1.405, 9.435, 10.825], [3.003, 5.303, 5.117], [2.064, 6.485, 7.28], [9.664, 1.194, 11.588], [9.372, 4.657, 12.252], [10.128, 7.028, 11.328], [2.151, 5.502, 18.326], [3.913, 1.186, 6.39], [7.22, 8.074, 11.174], [7.33, 4.245, 9.564], [4.418, 2.738, 9.437], [1.607, 9.674, 14.233], [9.46, 9.825, 6.171], [7.666, 2.865, 10.217], [7.665, 1.368, 8.003], [1.809, 9.397, 5.913], [8.531, 5.352, 9.788], [6.841, 5.403, 6.895], [6.835, 9.361, 7.922], [7.329, 9.254, 12.226], [0.581, 3.141, 9.921], [6.793, 7.977, 8.777], [0.389, 10.054, 5.387], [3.007, 0.001, 5.68], [6.153, 5.403, 11.903], [3.948, 2.685, 5.671], [3.395, 4.013, 9.019], [1.074, 7.456, 8.116], [0.328, 6.162, 5.35], [9.141, 1.09, 8.677], [9.542, 6.713, 6.228], [6.07, 4.983, 10.327], [3.537, 4.511, 7.444], [6.866, 4.104, 12.689], [8.13, 8.02, 9.76], [0.438, 4.719, 10.224], [3.166, 1.264, 7.835], [1.465, 8.93, 7.476], [-0.05, 3.597, 16.806], [3.474, 9.635, 12.403], [2.218, 7.992, 5.151], [10.218, 0.07, 12.611], [8.392, 3.55, 12.901], [8.254, 5.712, 6.115], [2.023, 3.078, 9.172], [6.946, 0.243, 7.052], [0.072, 10.309, 14.172], [9.232, 8.515, 23.333], [2.228, 2.018, 21.764], [7.477, 4.422, 23.76], [7.48, 0.608, 22.245], [9.226, 2.02, 21.761], [3.979, 0.608, 22.248], [4.135, 4.813, 18.354], [5.925, 3.876, 19.133], [2.228, 7.265, 21.748], [0.48, 9.66, 23.765], [7.538, 1.109, 19.945], [7.483, 9.664, 23.766], [9.23, 4.738, 21.945], [5.73, 8.516, 23.337], [5.728, 9.992, 21.956], [0.482, 5.853, 22.228], [3.675, 2.893, 18.685], [9.184, 6.182, 17.999], [3.976, 9.663, 23.77], [5.785, 0.742, 18.052], [9.235, 7.266, 21.745], [2.23, 3.271, 23.346], [5.729, 3.274, 23.341], [7.478, 1.978, 23.717], [2.222, 1.619, 19.478], [9.228, 3.272, 23.343], [9.231, 9.992, 21.949], [3.529, 7.909, 14.505], [4.225, 7.344, 16.286], [7.459, 4.983, 18.402], [3.981, 1.976, 23.721], [7.684, 0.592, 16.026], [5.696, 7.585, 19.722], [0.48, 0.607, 22.243], [0.242, 4.778, 18.476], [0.642, 8.419, 19.24], [0.48, 7.217, 23.704], [7.646, -0.088, 18.089], [0.48, 4.416, 23.761], [9.214, 7.603, 19.462], [2.716, 7.973, 17.377], [7.249, 8.821, 19.48], [5.73, 4.739, 21.94], [7.483, 7.223, 23.699], [5.725, 2.018, 21.761], [2.232, 4.736, 21.947], [2.318, 7.315, 19.484], [7.48, 5.856, 22.226], [8.661, 3.484, 14.467], [3.981, 4.42, 23.762], [9.045, 8.941, 17.824], [2.23, 8.514, 23.336], [0.466, 0.702, 20.145], [9.504, 2.07, 19.73], [0.476, 1.973, 23.718], [4.026, 5.94, 20.07], [7.503, 6.24, 20.093], [5.742, 6.364, 18.053], [5.732, 7.269, 21.747], [0.819, 3.128, 19.455], [9.248, 1.216, 17.928], [5.82, 8.544, 16.18], [-0.003, 1.122, 15.125], [0.339, 6.087, 20.102], [3.983, 7.222, 23.699], [3.963, 8.468, 19.646], [5.516, 1.944, 19.581], [2.23, 9.99, 21.952], [8.902, 3.907, 19.277], [3.964, 0.831, 20.19], [3.98, 5.855, 22.226], [8.941, 2.384, 16.132], [6.168, 1.445, 11.341], [3.971, 7.212, 8.867], [6.805, 5.364, 15.122], [0.693, 9.529, 17.164], [2.058, 0.756, 17.725], [4.841, 5.755, 12.682], [7.376, 9.276, 14.627], [2.605, 1.316, 10.862], [2.791, 4.754, 12.455], [9.671, 9.155, 14.837], [4.138, 5.341, 16.39], [7.546, 3.687, 16.852], [4.28, 0.453, 16.268], [1.953, 2.884, 15.651]]}, "run_times": ["melt and quench of 2 cells with the learned potential PET-MAD, 64 runs (158 atoms): 2,806 to 4,915 s each on 4 vCPUs (AMD EPYC, Intel Xeon).", "r²SCAN relaxation, 125 runs (158 atoms): 82 to 870 s each on 16 vCPUs (AMD EPYC, Intel Xeon).", "HSE06 single point, 4 runs (158 atoms): 416 to 994 s each on 16 vCPUs (AMD EPYC, Intel Xeon)."]}